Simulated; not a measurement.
{"material": "Pm-3m MgPd(100) on C2/m Nb₆C₅(021)", "family": "joints between two conductors", "design": {"substrate": "Nb6C5", "film": "MgPd", "fit": 1}, "method": "One abrupt interface between two stoichiometric slabs in vacuum, at 0 K, with the film strained to the substrate. Indices are on the axes of each space group's standard setting. Each crystal was relaxed beforehand in r²SCAN+rVV10 in VASP. The learned potential PET-MAD ranked its faces and endings, and with D3 chose the arrangement, and but for magnetic metals and some other magnets set the film's thinning and inner displacements and each slab's far face, which DFT holds as they are. r²SCAN+rVV10 in our DFT code (PAW, 480 eV, dipole correction) relaxed up to 6 Å on each side of the interface, and the same atoms of each slab alone, for up to three pairs of endings. The values are those of the pair with the highest work of separation less the cost of its two cuts, which is the potential's less what the bare slabs gain in DFT.", "check_against_measurements": {"summary": "The works were compared with published values for 30 pairs. The 6 pairs of solid elements, whose values rest on estimated surface energies, were 0.27 J/m² off (root mean square), but the 24 of a metal on a carbide, nitride or boride, mostly measured as liquid drops and then raised by 28% (the median by which the solid metals' calculated surface energies exceed their liquids' measured surface tensions), were 1.3 J/m² too high on average, and their differences hardly beat predicting none (1.15 against 1.26 J/m²). The work functions of 41 faces, nearly all of elements, were 0.31 eV off, and 0.11 eV too low on average. Works between other compounds, and the distance, are unchecked. About a fifth of the library was added after this comparison: most of its magnets, ordered alloys and semimetals, every crystal of over 24 atoms, and those with Pr, Nd or a noble gas.", "properties": {"work of separation": {"bar": "missed, with an error in a change of 1.18 J/m², against a bar of 0.45 and 1.44 for predicting no change", "least_change_taken_as_resolved": "1.45 J/m²"}, "contact potential": {"bar": "missed, with an error in a change of 0.41 eV, against a bar of 0.30 and 0.82 for predicting no change", "least_change_taken_as_resolved": "0.45 eV"}}}, "warnings": ["Nothing tests how far the two crystals would react in time, or whether this interface could be grown. Other faces, endings or oxygen contents can give very different values."], "caution": "Some of these results are doubtful; see the notes after them.", "substrate": {"formula": "Nb6C5", "space_group": "C2/m", "lattice_lengths_A": [5.478, 9.474, 5.469], "face": "(021)", "cells_in_the_ending": 1, "outer_planes_before_relaxing": "NbC, NbC at 0.7 Å, Nb at 1.0 Å, C at 1.4 Å", "on_the_relaxed_bare_face": "each element's outermost atom lies at a depth of 0.0 Å for Nb and 0.1 Å for C", "bare_work_function_eV": 3.43}, "film": {"formula": "MgPd", "space_group": "Pm-3m", "lattice_lengths_A": [3.142, 3.142, 3.142], "face": "(100)", "cells_in_the_ending": 1, "outer_planes_before_relaxing": "Pd, Mg at 1.6 Å", "on_the_relaxed_bare_face": "each element's outermost atom lies at a depth of 0.0 Å for Pd and 1.5 Å for Mg", "note": "The lattice lengths are the unstrained crystal's, and the bare levels the strained film's.", "bare_work_function_eV": 4.61}, "fit": "8 cells of MgPd(100) on 2 of Nb₆C₅(021), with [01-2] along [1-12], in 76.7 Å² and 152 atoms; the film is strained by +0.4% and −3.3% in the plane and +2.6% along its normal", "values": {"work_of_separation_J_per_m2": 3.21, "shortest_distance_across_A": 2.06, "contact_potential_eV": 1.18}, "standard_errors": {}, "definitions": {"work_of_separation_J_per_m2": "The energy to part the interface into two relaxed slabs, with the film still strained.", "shortest_distance_across_A": "The shortest distance between an atom of the substrate and one of the film.", "contact_potential_eV": "The film's work function less the substrate's, on the bare faces that join."}, "search": ["the learned potential PET-MAD, with D3's dispersion, relaxed 48 placings of 6 pairs of endings, and has a work of separation of 3.23 J/m² for this one", "Nb₆C₅ ends, before relaxing and in one cell of its face, in NbC, NbC at 0.7 Å, Nb at 1.0 Å, C at 1.4 Å", "MgPd ends, before relaxing and in one cell of its face, in Pd, Mg at 1.6 Å"], "other_endings": ["in the same DFT with Nb₆C₅ ending in NbC, Nb at 0.5 Å, C at 0.8 Å, NbC at 1.3 Å, which ranks 0.24 J/m² behind: contact potential +1.19 eV and work of separation 3.23 J/m², with a bare work function of 3.42 eV for Nb₆C₅ and Pd–C nearest across (its joined cell's furthest atom, of Pd, moved 1.60 Å; less sure, for a rearranged joined cell)", "in the same DFT with Nb₆C₅ ending in NbC, NbC at 1.0 Å, NbC at 1.6 Å, Nb at 2.0 Å, which ranks 0.27 J/m² behind: contact potential +0.67 eV and work of separation 3.21 J/m², with a bare work function of 3.94 eV for Nb₆C₅ and Pd–C nearest across (its joined cell's furthest atom, of Pd, moved 1.95 Å; less sure, for a rearranged joined cell)"], "bonding": "shortest distance across 2.06 Å (Pd–C, the film's atom first); contacts within 1.17 times their covalent radii and 0.7 Å of both atoms' shortest: Pd–C 9.1 per nm² at 2.06–2.35 Å, Pd–Nb 11.7 per nm² at 2.54–2.99 Å", "structure": {"cell_A": [[-0.897, 6.997, 0.0], [-10.956, 0.0, 0.0], [0.0, 0.0, 40.32]], "symbols": "Nb C Nb C Nb C Nb C Nb C Nb Nb C Nb C Nb C Nb C Nb C Nb Nb C Nb C Nb C Nb C Nb C Nb Nb C Nb C Nb C Nb C Nb C Nb Nb C Nb C Nb C Nb C Nb C Nb Nb C Nb C Nb C Nb C Nb C Nb Nb C Nb C Nb C Nb C Nb C Nb Nb C Nb C Nb C Nb C Nb C Nb Mg Pd Mg Pd Mg Pd Mg Pd Mg Pd Mg Pd Mg Pd Mg Pd Mg Pd Mg Pd Mg Pd Mg Pd Mg Pd Mg Pd Mg Pd Mg Pd Mg Pd Mg Pd Mg Pd Mg Pd Mg Pd Mg Pd Mg Pd Mg Pd Mg Pd Mg Pd Mg Pd Mg Pd Mg Pd Mg Pd Mg Pd Mg Pd", "substrate_atoms": 88, "positions_from_the_learned_potential_A": [[-5.28, 5.59, 7.29], [-4.44, 3.77, 7.48], [-3.62, 1.8, 7.88], [-3.65, 6.65, 7.89], [-2.72, 4.66, 8.41], [-1.85, 2.63, 8.52], [-1.06, 0.57, 8.92], [-0.88, 5.59, 9.1], [-5.62, 3.51, 9.38], [-4.59, 1.56, 9.71], [-4.62, 6.59, 10.03], [-2.71, 2.46, 10.69], [-1.84, 0.49, 10.87], [-1.74, 5.5, 11.2], [-0.91, 3.46, 11.46], [-5.44, 1.48, 11.67], [-5.49, 6.41, 12.06], [-4.61, 4.35, 12.42], [-3.66, 2.37, 12.64], [-2.85, 0.31, 12.87], [-2.74, 5.34, 13.21], [-1.88, 3.4, 13.45], [-0.86, 6.22, 14.14], [-5.48, 4.28, 14.37], [-4.47, 2.31, 14.71], [-3.66, 0.26, 14.94], [-3.6, 5.27, 15.17], [-2.74, 3.21, 15.54], [-1.88, 1.15, 15.89], [-1.82, 6.16, 16.12], [-1.0, 4.11, 16.38], [-5.48, 2.12, 16.73], [-4.61, 0.17, 16.9], [-3.61, 3.02, 17.59], [-2.74, 1.05, 17.85], [-2.61, 6.08, 18.16], [-1.88, 4.02, 18.51], [-0.85, 2.05, 18.6], [-6.34, 6.96, 19.05], [-5.55, 4.92, 19.4], [-4.57, 2.92, 19.74], [-3.68, 0.79, 19.73], [-3.71, 5.84, 20.12], [-2.9, 3.94, 20.41], [-10.76, 5.59, 7.29], [-9.92, 3.77, 7.48], [-9.1, 1.8, 7.88], [-9.13, 6.65, 7.89], [-8.2, 4.66, 8.41], [-7.33, 2.63, 8.52], [-6.53, 0.57, 8.92], [-6.36, 5.59, 9.1], [-11.1, 3.51, 9.38], [-10.06, 1.56, 9.71], [-10.1, 6.59, 10.03], [-8.18, 2.46, 10.69], [-7.32, 0.49, 10.87], [-7.22, 5.5, 11.2], [-6.39, 3.46, 11.46], [-10.92, 1.48, 11.67], [-10.97, 6.41, 12.06], [-10.09, 4.35, 12.42], [-9.14, 2.37, 12.64], [-8.33, 0.31, 12.87], [-8.22, 5.34, 13.21], [-7.35, 3.4, 13.45], [-6.34, 6.22, 14.14], [-10.96, 4.28, 14.37], [-9.95, 2.31, 14.71], [-9.14, 0.26, 14.94], [-9.07, 5.27, 15.18], [-8.2, 3.21, 15.54], [-7.36, 1.15, 15.93], [-7.3, 6.16, 16.14], [-6.47, 4.11, 16.4], [-10.95, 2.13, 16.68], [-10.09, 0.18, 16.89], [-9.08, 3.02, 17.58], [-8.23, 1.07, 17.91], [-8.08, 6.13, 18.21], [-7.31, 4.03, 18.49], [-6.28, 2.04, 18.71], [-11.83, 6.99, 18.99], [-11.03, 4.94, 19.28], [-10.08, 2.97, 19.62], [-9.24, 0.86, 19.77], [-9.25, 5.92, 20.18], [-8.41, 4.07, 20.3], [-9.5, 0.48, 33.03], [-0.65, 0.91, 31.52], [-9.49, 0.48, 29.88], [-0.65, 0.91, 28.29], [-9.52, 0.48, 26.7], [-0.71, 0.9, 25.13], [-9.72, 0.4, 23.37], [-1.88, 6.83, 20.88], [-11.2, 3.1, 33.03], [-2.36, 3.54, 31.52], [-11.2, 3.1, 29.88], [-2.35, 3.54, 28.29], [-11.19, 3.1, 26.72], [-2.35, 3.49, 25.18], [-11.19, 3.14, 23.7], [-0.64, 2.59, 21.26], [-1.95, 5.72, 33.03], [-4.06, 6.16, 31.52], [-1.95, 5.72, 29.88], [-4.06, 6.16, 28.29], [-1.98, 5.72, 26.68], [-4.06, 6.2, 25.01], [-1.97, 5.6, 23.38], [-4.24, 6.05, 22.1], [-2.76, 1.35, 33.03], [-4.87, 1.79, 31.52], [-2.76, 1.35, 29.88], [-4.87, 1.79, 28.29], [-2.76, 1.32, 26.7], [-4.78, 1.79, 25.08], [-2.57, 1.44, 23.0], [-5.02, 2.04, 21.77], [-4.47, 3.98, 33.03], [-6.58, 4.41, 31.52], [-4.47, 3.97, 29.88], [-6.58, 4.41, 28.29], [-4.46, 4.0, 26.7], [-6.55, 4.43, 25.12], [-4.38, 3.9, 23.55], [-6.52, 4.43, 22.11], [-6.17, 6.6, 33.03], [-7.39, 0.04, 31.52], [-6.17, 6.6, 29.88], [-7.38, 0.04, 28.29], [-6.17, 6.6, 26.67], [-7.43, 0.04, 25.11], [-6.24, 6.73, 23.48], [-8.4, 6.99, 21.88], [-6.98, 2.23, 33.03], [-9.09, 2.66, 31.52], [-6.98, 2.22, 29.88], [-9.09, 2.66, 28.29], [-6.94, 2.22, 26.69], [-9.07, 2.61, 25.16], [-6.92, 2.18, 23.59], [-8.99, 2.52, 22.24], [-8.69, 4.85, 33.03], [-10.8, 5.29, 31.52], [-8.69, 4.85, 29.88], [-10.8, 5.28, 28.29], [-8.68, 4.84, 26.7], [-10.82, 5.33, 25.13], [-8.66, 4.87, 23.58], [-10.7, 5.17, 21.99]], "relaxed_positions_A": [[-5.28, 5.59, 7.29], [-4.44, 3.77, 7.48], [-3.62, 1.8, 7.88], [-3.65, 6.65, 7.89], [-2.72, 4.66, 8.41], [-1.85, 2.63, 8.52], [-1.06, 0.57, 8.92], [-0.88, 5.59, 9.1], [-5.62, 3.51, 9.38], [-4.59, 1.56, 9.71], [-4.62, 6.59, 10.03], [-2.71, 2.46, 10.69], [-1.84, 0.49, 10.87], [-1.74, 5.5, 11.2], [-0.91, 3.46, 11.46], [-5.44, 1.48, 11.67], [-5.49, 6.41, 12.06], [-4.61, 4.35, 12.42], [-3.66, 2.37, 12.64], [-2.85, 0.31, 12.87], [-2.74, 5.34, 13.21], [-1.88, 3.4, 13.45], [-0.86, 6.22, 14.14], [-5.48, 4.28, 14.37], [-4.47, 2.31, 14.71], [-3.66, 0.26, 14.94], [-3.61, 5.27, 15.16], [-2.75, 3.21, 15.55], [-1.89, 1.14, 15.9], [-1.83, 6.16, 16.11], [-1.02, 4.1, 16.35], [-5.5, 2.12, 16.72], [-4.61, 0.19, 16.9], [-3.63, 3.02, 17.61], [-2.76, 1.06, 17.85], [-2.62, 6.07, 18.15], [-1.87, 4.03, 18.47], [-0.88, 2.05, 18.63], [-6.33, 6.97, 19.02], [-5.56, 4.93, 19.4], [-4.56, 2.94, 19.73], [-3.69, 0.8, 19.74], [-3.72, 5.86, 20.14], [-2.87, 3.95, 20.39], [-10.76, 5.59, 7.29], [-9.92, 3.77, 7.48], [-9.1, 1.8, 7.88], [-9.13, 6.65, 7.89], [-8.2, 4.66, 8.41], [-7.33, 2.63, 8.52], [-6.53, 0.57, 8.92], [-6.36, 5.59, 9.1], [-11.1, 3.51, 9.38], [-10.06, 1.56, 9.71], [-10.1, 6.59, 10.03], [-8.18, 2.46, 10.69], [-7.32, 0.49, 10.87], [-7.22, 5.5, 11.2], [-6.39, 3.46, 11.46], [-10.92, 1.48, 11.67], [-10.97, 6.41, 12.06], [-10.09, 4.35, 12.42], [-9.14, 2.37, 12.64], [-8.33, 0.31, 12.87], [-8.22, 5.34, 13.21], [-7.35, 3.4, 13.45], [-6.34, 6.22, 14.14], [-10.96, 4.28, 14.37], [-9.95, 2.31, 14.71], [-9.14, 0.26, 14.94], [-9.08, 5.28, 15.16], [-8.21, 3.21, 15.55], [-7.36, 1.14, 15.94], [-7.31, 6.17, 16.13], [-6.49, 4.11, 16.39], [-10.97, 2.12, 16.68], [-10.1, 0.18, 16.89], [-9.09, 3.03, 17.59], [-8.24, 1.08, 17.9], [-8.08, 6.14, 18.22], [-7.31, 4.03, 18.46], [-6.3, 2.06, 18.71], [-11.84, 6.97, 18.98], [-11.05, 4.93, 19.31], [-10.08, 2.98, 19.62], [-9.25, 0.86, 19.78], [-9.27, 5.92, 20.2], [-8.39, 4.08, 20.31], [-9.45, 0.5, 33.14], [-0.6, 0.94, 31.63], [-9.45, 0.5, 29.99], [-0.6, 0.94, 28.4], [-9.48, 0.51, 26.77], [-0.68, 0.93, 25.13], [-9.58, 0.42, 23.47], [-1.9, 6.94, 20.87], [-11.16, 3.13, 33.14], [-2.31, 3.56, 31.63], [-11.15, 3.12, 29.99], [-2.31, 3.56, 28.4], [-11.15, 3.11, 26.79], [-2.31, 3.5, 25.21], [-11.14, 3.19, 23.69], [-0.6, 2.68, 21.27], [-1.91, 5.75, 33.14], [-4.02, 6.18, 31.63], [-1.9, 5.75, 29.99], [-4.01, 6.18, 28.4], [-1.94, 5.74, 26.74], [-4.01, 6.23, 25.04], [-1.91, 5.67, 23.4], [-4.19, 6.04, 22.13], [-2.72, 1.38, 33.14], [-4.82, 1.81, 31.63], [-2.71, 1.37, 29.99], [-4.82, 1.81, 28.4], [-2.71, 1.35, 26.79], [-4.72, 1.79, 25.13], [-2.56, 1.47, 22.97], [-5.07, 2.09, 21.71], [-4.42, 4.0, 33.14], [-6.53, 4.44, 31.63], [-4.42, 4.0, 29.99], [-6.53, 4.43, 28.4], [-4.42, 4.02, 26.76], [-6.51, 4.47, 25.14], [-4.34, 3.9, 23.59], [-6.49, 4.48, 22.12], [-6.13, 6.62, 33.14], [-7.34, 0.06, 31.63], [-6.12, 6.62, 29.99], [-7.34, 0.06, 28.4], [-6.12, 6.62, 26.75], [-7.37, 0.06, 25.18], [-6.2, 6.77, 23.49], [-8.3, 7.06, 21.79], [-6.94, 2.25, 33.14], [-9.04, 2.69, 31.63], [-6.93, 2.25, 29.99], [-9.04, 2.69, 28.4], [-6.9, 2.25, 26.76], [-9.04, 2.66, 25.19], [-6.88, 2.22, 23.64], [-8.93, 2.52, 22.25], [-8.64, 4.87, 33.14], [-10.75, 5.31, 31.63], [-8.64, 4.87, 29.99], [-10.75, 5.31, 28.4], [-8.63, 4.86, 26.77], [-10.78, 5.35, 25.18], [-8.63, 4.91, 23.58], [-10.66, 5.27, 21.98]], "largest_force_eV_per_A": 0.056}, "notes_on_the_results": {"warnings": ["The joined cell has rearranged, moving an atom of Pd in MgPd by 2.0 Å, and another search could end elsewhere."]}, "run_times": ["structure search with the learned potential PET-MAD and D3 (152 atoms): 393 s on 16 vCPUs (AMD EPYC).", "r²SCAN+rVV10 relaxation of a slab in our DFT code, 7 runs (64 to 152 atoms): 60 to 689 s each on 16 vCPUs (Intel Xeon).", "r²SCAN+rVV10 single point of a slab in our DFT code, 7 runs (64 to 152 atoms): 62 to 954 s each on 16 vCPUs (Intel Xeon)."]}